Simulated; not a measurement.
{"formula": "Na3YNp2S6", "space_group": "C2/m", "property": "Mössbauer parameters", "of": {"nucleus": "237Np"}, "method": {"name": "r²SCAN", "program": "dft", "known_error": "In our tests its isomer shifts missed 6 measured ones by 6 mm/s on average, of a range of 92."}, "notes": ["The parameters are for atoms at rest. They are calculated with harder PAW data than usual. Velocities are for the γ ray of 59.54 keV. The coupling is eQVzz, for the ground level's tabulated quadrupole moment Q of +3886 mb (Stone, IAEA, INDC(NDS)-0833, 2021).", "The isomer shift is against NpAl₂, from the density at the nucleus by a straight line that is fitted to the measured shifts of 6 sites. So few sites, of which only one is in a metal, make the known error itself unsure. The one of Np(VI) was missed by 16 mm/s when it was left out of the fit. We haven't compared this nucleus's calculated couplings with measured ones.", "Spin–orbit coupling is left out, which can move the gradients at and beside Np. In our tests it moved some heavy elements' by next to nothing, and Bi's in Bi₂Se₃ by over half.", "The gradients are those of the magnetic state, whose order, uneven filling of the orbitals or slight distortion can give a site a gradient or an asymmetry that the structure's symmetry forbids.", "The remaining notes are on the crystal's structure and ground state.", "A partly filled 5f shell has several states in r²SCAN, and a calculation can end in one that is up to 0.1 eV per atom above the lowest, with another gap and another ranking of the magnetic orders.", "The ground state's moments on neptunium are the spins alone, without the orbital moments that spin–orbit coupling brings. The real moments on neptunium, and their order, may be quite different, or they may vanish.", "r²SCAN puts the filled 5f levels of neptunium too high and the empty ones too low, so the real gap may be much wider than r²SCAN's.", "The ground state's two gaps alone don't show whether spin–orbit coupling has inverted the bands.", "With spin–orbit coupling a gap in r²SCAN is usually too narrow, unless the bands are inverted, so it needn't be nearer the real one than the gap without.", "r²SCAN can choose the wrong magnetic order, or give one to a crystal that really has none."], "caution": "The crystal's structure or ground state is in some doubt; see the notes after the results.", "values": {"sites": {"Np": {"isomer_shift_mm_per_s": 22, "quadrupole_coupling_mm_per_s": null}}}, "structure": {"cell": {"a": 7.037, "b": 12.189, "c": 7.011, "beta": 109.55}, "sites": [["Na", "2a", 0, 0, 0], ["Na", "4g", 0, 0.3336, 0], ["Y", "2d", 0, 0.5, 0.5], ["Np", "4h", 0, 0.1667, 0.5], ["S", "4i", 0.25, 0, 0.7304], ["S", "8j", 0.2405, 0.3366, 0.7313]], "relaxed_in": "r²SCAN", "starting_structure": "a calculated one from the Alexandria database"}, "ground_state": {"method": "r²SCAN", "program": "dft", "energy_above_hull_meV_per_atom": 0, "magnetic_order": "ferromagnetic", "kind_of_order_is_decided_in_this_method": false}, "notes_on_the_results": {"notes": ["At Np the calculation gives a quadrupole coupling eQVzz of +23.95 mm/s, from Vzz = +12.2 at 56° to its shortest bond (to S) and η = 0.16, with Vzz in 10²¹ V/m².", "No quadrupole coupling is given as a value, since the f shell may be partly filled, and this calculation can't be relied on for which of its orbitals are filled.", "No hyperfine field is given, since at Np it usually comes mostly from the 5f electrons' orbital moment, which needs spin–orbit coupling.", "The remaining notes are on the crystal's structure and ground state.", "The magnetic order is undecided, since the lowest states are too close to rank with confidence.", "The gap depends on the order: in r²SCAN and on the same k-points, another state, with opposed spins and no net moment, has a gap that is 0.28 eV wider."]}, "run_times": {"this_property": ["r²SCAN single point with electric field gradients (12 atoms, 192 k-points, spin-polarised, 800 eV cutoff): 6.6 min on 16 vCPUs (Intel Xeon)."]}}